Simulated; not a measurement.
{"formula": "NdIrIn2", "space_group": "Cmcm", "property": "surface energy and work function", "of": {"face": "(1 0 0)", "termination": "NdIrIn2, with NdIrIn2 at 2.20 Å beneath it as cut"}, "method": {"name": "r²SCAN on a slab", "program": "our DFT code", "known_error": "In our r²SCAN tests, work functions were 0.2 eV too low on average and up to 0.7 (37 faces of 16 crystals), and five elements' mean surface energies within 21% of measurement; compounds' are untested."}, "notes": ["The surface stress is rough: in our test on one face of a metal, it went from 0.8 to 1.9 N/m with the mesh and the thickness.", "The cut breaks 19.3 Nd–In (3.35 to 3.52 Å), 9.7 Ir–In (2.81 Å), 4.8 In–In (3.19 Å) and 4.8 Nd–Ir (3.12 Å) bonds per nm², for the two new faces together.", "The slab is bare and stoichiometric. A learned potential (PET-OMat) chose its cut and starting positions, from which r²SCAN relaxed it. A reconstruction may have been missed, and no other thickness was tried.", "The values leave out spin–orbit coupling.", "The remaining notes are on the crystal's structure and ground state.", "Nd is calculated as trivalent, with its 4f electrons held in the core, so their moment and levels are left out. Its PAW file is pslibrary's, regenerated with an added f projector that was set by agreement with VASP.", "The ground state's values with spin–orbit coupling are our DFT code's without it, plus the changes that VASP finds in r²SCAN, since our DFT code can't add it with our PAW files that hold 4f electrons in the core."], "values": {"surface_energy_J_per_m2": 1.24, "work_function_eV": 3.92, "tensile_surface_stress_averaged_over_directions_N_per_m": 1.5, "outer_atoms_move_out_from_slab_middle_A": {"Nd": -0.16, "Ir": -0.18, "In": 0.08}}, "structure": {"cell": {"a": 4.402, "b": 10.41, "c": 7.951}, "sites": [["Nd", "4c", 0, 0.0694, 0.25], ["Ir", "4c", 0, 0.7817, 0.25], ["In", "8f", 0, 0.3539, 0.0517]], "relaxed_in": "r²SCAN", "starting_structure": "a calculated one from the Materials Project", "slab": {"atoms": 40, "thickness_A": 11.0, "surface_cell": {"a": 7.95, "b": 10.41, "gamma": 90.0}}}, "ground_state": {"method": "r²SCAN", "program": "our DFT code", "energy_above_hull_meV_per_atom": 0, "magnetic_order_without_4f_moments": "none"}, "run_times": {"this_property": ["The learned potential PET-OMat, first guess at the structure, which DFT may not use (8 atoms): 11 s on 4 vCPUs (AMD EPYC).", "The learned potential PET-OMat, screening and relaxations of candidate slabs, 3 runs (at most 112 atoms): from 22 s (1 face) to 2.3 min (14 faces) on 16 vCPUs (AMD EPYC), summing to 3.1 min.", "Our DFT code, r²SCAN relaxation in a fixed cell, 3 runs (cell with vacuum): from 21 s (16 atoms, 81 k-points, 4 steps) to 50 s (40 atoms, 20 k-points, 6 steps) on 16 vCPUs (AMD EPYC), summing to 1.8 min.", "Our DFT code, r²SCAN single point, 6 runs: from 14 s (8 atoms, 1,183 k-points) to 55 s (40 atoms, 42 k-points, cell with vacuum) on 16 vCPUs (AMD EPYC), summing to 2.7 min.", "Together these used 2.1 vCPU-hours.", "These runs were for 3 cuts of its faces together."]}}